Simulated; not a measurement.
{"material": "perovskite CaTiO₃ with 4 Y for Ca and 4 Al for Ti in 8 formula units, with its cations in a quasi-random order, stress-free", "wanted": "its permittivity, soft modes and gap, as a capacitor's dielectric", "series": ["perovskite ATiO₃ with 4 Y for A and 4 Al for Ti in 8 formula units, with its cations in a quasi-random order, stress-free: A changes", "perovskite CaTiO₃ with 4 M for Ca and 4 Al for Ti in 8 formula units, with its cations in a quasi-random order, stress-free: M changes", "perovskite CaTiO₃ with n times 1 Y for Ca and 1 Al for Ti, with its cations in a quasi-random order, stress-free: the share changes"], "method": "Plane-wave PAW DFT in VASP 6.6.1 (a patched build, r10), at 0 K and without spin, in a neutral periodic cell, Ca₄Y₄Ti₄Al₄O₂₄. It has a cutoff of 600 eV, mostly the GW potentials, a correction for Pulay stress, and 8 k-points, moved a quarter of a step off Γ. Its cations' order is the one in that cell whose pair correlations are nearest to a random alloy's. The learned potential PET-MAD searched for distortions from 34 shaken starts, and PBEsol relaxed its lowest 3 minima and went on from the lowest. As the cell repeats, its added Y and Al atoms form an endless network of sites under 4 Å apart. Each functional relaxed the atoms and the lattice itself, and went on downhill wherever a vibration at Γ was unstable, alone or with a strain, whose stiffness was taken from the learned potential. So only distortions with this cell's period were tried. Force constants are by central differences: along all 117 directions in PBEsol, and along the soft and polar ones (13 in r²SCAN+rVV10 and 14 in the LDA) in the others, with PBEsol's between the rest. Optical permittivities and Born charges are by perturbation theory, which VASP doesn't have for meta-GGAs. So each permittivity that is labelled r²SCAN+rVV10 has that functional's structure and forces, but PBEsol's optical part and Born charges on that structure. For fields of 1 MV/cm, the atoms are relaxed at fixed strain under the field's forces on their zero-field Born charges, with the symmetry that the field leaves. Gaps are on a finer mesh through Γ. A hybrid's is for the r²SCAN+rVV10 structure, as PBEsol's gap there plus the hybrid's change from it on a coarse mesh. The dielectric-dependent hybrid is PBE0 with its share of exact exchange set to 1 over PBEsol's mean optical permittivity there.", "definitions": "Permittivities are relative and at fixed strain, for one domain with classical ions at 0 K, and have no part from moving walls, hopping defects or carriers. a, b and c are the conventional axes of the ideal perovskite structure, as this cell deforms them. Where it shears them, values along a, b and c are along the three perpendicular directions that lie nearest to them. A mean is a third of the trace. A numerical range is for every force constant being 0.1 eV/Å² stiffer or softer, and a permittivity is given as over a value where a direction that carries a dipole is too flat to resolve. The permittivity between two fields is the change in electric displacement over the change in field, each applied to the relaxed cell. An axis's soft mode is the lowest transverse vibration that gives at least a tenth of the ions' permittivity along it, or else the one that gives most. Where several give about a tenth, a slight change in the forces can change which that is. A negative frequency is an imaginary one. A polar distortion is one that allows a polarisation which the ions on their ideal sites wouldn't, and may be only a dopant's off-centring. Shifts are from the nearest ideal sites, less the anions' mean shift. Their polarisation has no part from the electrons, and includes that of the atoms that move around a dopant or vacancy, which isn't ferroelectricity. Space groups hold within 0.012 Å, and coordinations are Hoppe's effective ones. A cell's framework is the bonds of the cations on Ti's sites, up to 1.3 times each one's mean length. The cell counts as its phase while it keeps most of the ideal framework's bonds, gains few others, and keeps roughly its shape, so it may be tilted, distorted, or rebuilt around a dopant.", "known_errors": ["Against measurements, where the first method is judged by marks that were set beforehand. In these checks alone, a cell with any polar distortion counts as having a 1/ε of 0, since none of the measured crystals is ferroelectric.", "1/ε of titanates and KTaO₃ at room temperature, in r²SCAN+rVV10, PBEsol and the LDA: 5 values are off by a mean 46%, 61% and 32%, or with signs −43%, −61% and −12% (mark 20%). That misses. Scored again afterwards, with each polar cell's own permittivity: 5 values are off by a mean 36%, 42% and 32%, or with signs −33%, −41% and −12%.", "1/ε of rutile, titanates and BaZrO₃ under 50 K, in r²SCAN+rVV10, PBEsol and the LDA: 6 values are off by a mean 32%, 49% and 31%, or with signs −27%, −49% and −2.7% (mark 20%). That misses.", "1/ε between undoped oxides or their axes, in r²SCAN+rVV10, PBEsol and the LDA: 20 changes are off by 23%, 24% and 26% of their mean size (mark 50%); the sign is right in 20, 20 and 20 of 20 (mark 80%). That passes. Scored again afterwards, with each polar cell's own permittivity: 20 changes are off by 24%, 26% and 26% of their mean size; the sign is right in 20, 19 and 20 of 20.", "1/ε with doping or alloying, in rutile, perovskites and MgO, where Al in rutile has only a sign, in r²SCAN+rVV10, PBEsol and the LDA: 7 changes are off by 132%, 122% and 136% of their mean size (mark 50%); the sign is right in 8, 5 and 7 of 10 (mark 80%). That misses. Scored again afterwards, with each polar cell's own permittivity: 7 changes are off by 62%, 72% and 63% of their mean size; the sign is right in 8, 6 and 7 of 10.", "Whether a crystal, alloy or strained film is ferroelectric when cold, in r²SCAN+rVV10, PBEsol and the LDA: it's right in 17, 15 and 17 of 19 (mark 80%). That passes.", "SrTiO₃'s permittivity between ±1 MV/cm at room temperature, from a fit that is probably extrapolated, and which of two directions in rutile a field lowers more, in r²SCAN+rVV10, PBEsol and the LDA: 1 value is off by 39%, 54% and 17%, or with signs 39%, 54% and 17% (mark 30%); the sign is right in 1, 1 and 1 of 1 (mark 100%). That misses.", "Undoped oxides' soft modes at room temperature, in r²SCAN+rVV10, PBEsol and the LDA: 11 values are off by a mean 17%, 27% and 15%, or with signs −14%, −27% and −9% (mark 15%). That misses.", "Undoped oxides' lattice constants at room temperature, in r²SCAN+rVV10, PBEsol and the LDA: 12 values are off by a mean 0.2%, 0.3% and 1.2%, or with signs −0.2%, −0.3% and −1.2% (mark 0.5%). That passes.", "Undoped oxides' optical permittivity, which for the first method is PBEsol's on its structure, in r²SCAN+rVV10, PBEsol and the LDA: 7 values are off by a mean 15%, 16% and 15%, or with signs 15%, 16% and 15% (mark 10%). That misses.", "Undoped oxides' gaps, mostly optical ones, in HSE06, the dielectric-dependent hybrid, r²SCAN+rVV10, PBEsol and the LDA: 18 values are off by a mean 8%, 6%, 29%, 42% and 40%, or with signs −2.6%, 3.0%, −29%, −42% and −40% (mark 10%); 11 changes are off by 38%, 20%, 38%, 48% and 43% of their mean size (mark 50%); the sign is right in 10, 11, 10, 9 and 10 of 11 (mark 80%). That passes.", "Undoped CaTiO₃'s permittivity in r²SCAN+rVV10 is about 290 to 590 along its axes, against a measured 170 at room temperature (quoted by Železný and others).", "A ferroelectric cell's permittivity is that of one frozen domain. So a dopant or strain that makes it more polar can lower it here, and yet raise it at room temperature, by bringing the Curie point nearer. No such permittivity has a check against measurements.", "A finer k-mesh moved a soft mode's force constant by up to 0.1 eV/Å² in rutile, anatase and SrTiO₃, which is about 3% of a permittivity of 100, and 30% of one of 1,000. Equivalent axes can differ by as much. Four cases were repeated whole on finer meshes, which moved their gaps by under 1%.", "In the first 63 repeats in Quantum ESPRESSO, with other potentials, PBEsol's 1/ε differed by a median 3%. Soft crystals differed more: KTaO₃'s permittivity was about 330 here and 2,500 there, and BaO's 109 and 75.", "A doped cell is one arrangement, and not an average over them. So the arrangement, and the cell's shape, can decide the sign of a change, and of a trend with the share.", "The learned potential slightly favours polar forms. Of the first 135 cells that were searched again from another seed, two ended lower, by 1 and 4 meV per formula unit. "], "doubts": ["Some of these results are doubtful; see the notes after them."], "static_permittivity_along_a_b_c": {"r²SCAN+rVV10": [30.7, 34.0, 36.2], "PBEsol": [32.8, 37.5, 39.4], "LDA": [29.0, 32.0, 32.9]}, "mean_static_permittivity": {"r²SCAN+rVV10": 33.6, "PBEsol": 36.5, "LDA": 31.3}, "optical_permittivity_along_a_b_c": {"PBEsol on the r²SCAN+rVV10 structure": [5.03, 5.08, 5.05], "PBEsol": [5.02, 5.07, 5.03], "LDA": [5.02, 5.07, 5.03]}, "along c (the most polarisable axis in PBEsol)": {"static_permittivity's_numerical_range": {"r²SCAN+rVV10": [35.5, 36.9], "PBEsol": [38.5, 40.3], "LDA": [32.3, 33.5]}, "permittivity_between_fields_of_±1_MV_per_cm": {"r²SCAN+rVV10": 35.8, "PBEsol": 38.8, "LDA": 32.6}, "polarisation_gained_in_each_field_uC_per_cm2": {"r²SCAN+rVV10": [3.06, 3.1], "PBEsol": [3.32, 3.37], "LDA": [2.79, 2.82]}, "energy_stored_in_each_field_J_per_cm3": {"r²SCAN+rVV10": [1.51, 1.54], "PBEsol": [1.64, 1.67], "LDA": [1.38, 1.4]}}, "soft_mode_along_a_b_c_per_cm": {"r²SCAN+rVV10": [190, 181, 199], "PBEsol": [179, 173, 190], "LDA": [189, 182, 201]}, "its_share_of_the_ions'_permittivity": {"r²SCAN+rVV10": [0.12, 0.16, 0.3], "PBEsol": [0.13, 0.13, 0.29], "LDA": [0.11, 0.12, 0.31]}, "the_cell's_lowest_and_highest_optical_vibration_per_cm": {"PBEsol": [97, 781]}, "gap_eV": {"r²SCAN+rVV10": 3.13, "PBEsol": 2.79, "LDA": 2.8, "HSE06": 4.36, "dielectric-dependent hybrid": 4.63}, "dielectric-dependent_hybrid's_share_of_exact_exchange": 0.198, "space_group": {"r²SCAN+rVV10": "P1, with a polar distortion", "PBEsol": "P1, with a polar distortion", "LDA": "P1, with a polar distortion"}, "a_b_c_A": {"r²SCAN+rVV10": [3.764, 3.763, 3.734], "PBEsol": [3.764, 3.763, 3.732], "LDA": [3.73, 3.73, 3.698]}, "angles_deg": {"r²SCAN+rVV10": [89.9, 89.9, 91.4], "PBEsol": [89.9, 89.9, 91.6], "LDA": [89.9, 89.9, 91.7]}, "volume_per_formula_unit_A3": {"r²SCAN+rVV10": 52.87, "PBEsol": 52.83, "LDA": 51.44}, "mean_polar_shift_of_Ti_along_a_b_c_A": {"r²SCAN+rVV10": [-0.01, -0.019, 0.012], "PBEsol": [-0.011, -0.017, 0.012], "LDA": [-0.011, -0.017, 0.011]}, "polarisation_of_the_ions'_shifts_by_formal_charges_uC_per_cm2": {"r²SCAN+rVV10": 1.3, "PBEsol": 1.3, "LDA": 1.2}, "mean_angle_at_the_anions_that_join_octahedra_deg": {"r²SCAN+rVV10": 153.1, "PBEsol": 152.2, "LDA": 152.1}, "what_explains_them_in_r²SCAN+rVV10": {"by_element": {"Ca": {"mean_bond_A": 2.449, "shortest_bond_A": 2.296, "coordination": 7.6, "largest_shift_A": 0.27, "mean_PBEsol_born_charge_along_a_b_c_e": [2.59, 2.49, 2.45]}, "Y": {"mean_bond_A": 2.381, "shortest_bond_A": 2.269, "coordination": 7.7, "largest_shift_A": 0.35, "mean_PBEsol_born_charge_along_a_b_c_e": [3.84, 3.96, 3.78]}, "Ti": {"mean_bond_A": 1.943, "shortest_bond_A": 1.886, "coordination": 6.0, "largest_shift_A": 0.06, "mean_PBEsol_born_charge_along_a_b_c_e": [5.73, 5.9, 5.96]}, "Al": {"mean_bond_A": 1.915, "shortest_bond_A": 1.887, "coordination": 6.0, "largest_shift_A": 0.03, "mean_PBEsol_born_charge_along_a_b_c_e": [3.38, 3.36, 3.35]}, "O": {"largest_shift_A": 0.58, "mean_PBEsol_born_charge_along_a_b_c_e": [-2.59, -2.62, -2.59]}}, "framework's_bonds": {"ideal": 48, "lost": 0, "new": 0}, "valence_edge": {"over_the_mean_potential_at_the_oxygen_cores_eV": 121.93, "elements'_shares": {"O": 0.93}}, "conduction_edge": {"over_the_mean_potential_at_the_oxygen_cores_eV": 125.06, "elements'_shares": {"Ti": 0.88, "O": 0.1}}}, "changes": {"from": "perovskite CaTiO₃, stress-free", "1000 over the mean static permittivity": {"r²SCAN+rVV10": 27.7, "PBEsol": 27.2, "LDA": 26.8, "methods_agree_on_the_sign": "yes", "note": "In PBEsol this change is only an estimate, since a direction in the cell that it's compared with is too flat to resolve. With a force constant of 0.02 eV/Å² there, 1000 over that cell's permittivity is 0.2, but it could be from 0 to 0.9."}, "the permittivity between fields of ±1 MV/cm along the most polarisable axis": {"r²SCAN+rVV10": -155.2, "PBEsol": -169.2, "LDA": -116.4, "methods_agree_on_the_sign": "yes"}, "the gap, in eV": {"r²SCAN+rVV10": 0.29, "PBEsol": 0.36, "LDA": 0.38, "HSE06": 0.39, "dielectric-dependent hybrid": 0.77, "methods_agree_on_the_sign": "yes"}}, "r²SCAN+rVV10_structure": {"cell_A": [[7.527, -0.092, 0.004], [-0.092, 7.525, 0.009], [0.004, 0.009, 7.469]], "fractional_positions": {"Ca": "0.0088 0.9664 0.0027; 0.9724 0.0151 0.5044; 0.0238 0.4893 0.0048; 0.4809 0.0127 0.4993", "Y": "0.9632 0.5280 0.5006; 0.5355 0.9739 0.9983; 0.5283 0.4720 0.9974; 0.4905 0.5428 0.4958", "Ti": "0.2483 0.2447 0.2509; 0.2461 0.2491 0.7494; 0.2468 0.7530 0.7527; 0.7534 0.2443 0.2523", "Al": "0.2482 0.7509 0.2493; 0.7517 0.2470 0.7501; 0.7512 0.7502 0.2492; 0.7499 0.7523 0.7500", "O": "0.1934 0.2181 0.9996; 0.0024 0.2994 0.2992; 0.2110 0.0000 0.2962; 0.3169 0.2905 0.4999; 0.0002 0.2964 0.7009; 0.2108 0.0006 0.7016; 0.2775 0.8050 0.0023; 0.9994 0.7073 0.2226; 0.3010 0.5027 0.2032; 0.2242 0.6900 0.4970; 0.9964 0.7065 0.7779; 0.2995 0.5014 0.7966; 0.7818 0.2977 0.9973; 0.5004 0.2074 0.1945; 0.7847 0.9972 0.2111; 0.7189 0.2109 0.5019; 0.5016 0.2092 0.8047; 0.7843 0.9998 0.7905; 0.7050 0.7206 0.9992; 0.4989 0.7896 0.2845; 0.7045 0.5016 0.2857; 0.7836 0.7685 0.5001; 0.5011 0.7891 0.7153; 0.7037 0.4986 0.7110"}}, "notes_on_the_results": {"doubts": ["In r²SCAN+rVV10, PBEsol and the LDA the cell is polar, so its permittivity may be a frozen ferroelectric's, and far from that at room temperature."]}, "run_times": ["a search with the learned potential PET-MAD, 3 runs (20 to 40 atoms): 88 to 186 s each on 16 vCPUs (AMD EPYC).", "PBEsol relaxation in VASP, 4 runs (40 atoms): 161 to 255 s each on 32 vCPUs (AMD EPYC, Intel Xeon).", "PBEsol forces on displaced atoms in VASP, 13 runs (40 atoms): 992 to 2,206 s each on 32 vCPUs (AMD EPYC, Intel Xeon).", "r²SCAN+rVV10 relaxation in VASP (40 atoms): 854 s on 32 vCPUs (AMD EPYC).", "PBEsol permittivity and Born charges by perturbation theory in VASP, 2 runs (40 atoms): 847 to 1,624 s each on 32 vCPUs (AMD EPYC).", "r²SCAN+rVV10 forces on displaced atoms in VASP, 6 runs (40 atoms): 599 to 2,814 s each on 32 vCPUs (AMD EPYC, Intel Xeon).", "r²SCAN+rVV10 relaxation under constant forces in VASP, 2 runs (40 atoms): 814 to 1,025 s each on 32 vCPUs (AMD EPYC, Intel Xeon).", "r²SCAN+rVV10 levels on a fine mesh in VASP (40 atoms): 584 s on 32 vCPUs (AMD EPYC).", "PBEsol relaxation under constant forces in VASP, 2 runs (40 atoms): 221 to 324 s each on 32 vCPUs (AMD EPYC).", "PBEsol levels on a fine mesh in VASP, 2 runs (40 atoms): 370 to 409 s each on 32 vCPUs (AMD EPYC, Intel Xeon).", "LDA relaxation in VASP (40 atoms): 293 s on 32 vCPUs (AMD EPYC).", "LDA forces on displaced atoms in VASP, 4 runs (40 atoms): 121 to 543 s each on 32 vCPUs (AMD EPYC, Intel Xeon).", "LDA permittivity and Born charges by perturbation theory in VASP (40 atoms): 1,114 s on 32 vCPUs (AMD EPYC).", "LDA relaxation under constant forces in VASP, 2 runs (40 atoms): 157 to 246 s each on 32 vCPUs (AMD EPYC, Intel Xeon).", "LDA levels on a fine mesh in VASP (40 atoms): 491 s on 32 vCPUs (AMD EPYC).", "HSE06 single point in VASP, 3 runs (20 to 40 atoms): 238 to 1,460 s each on 32 vCPUs (AMD EPYC).", "dielectric-dependent hybrid single point in VASP (40 atoms): 463 s on 32 vCPUs (Intel Xeon).", "PBEsol relaxation in VASP, 4 runs (20 atoms): 72 to 145 s each on 16 vCPUs (AMD EPYC, Intel Xeon).", "PBEsol forces on displaced atoms in VASP, 4 runs (20 atoms): 243 to 636 s each on 16 vCPUs (AMD EPYC, Intel Xeon).", "r²SCAN+rVV10 relaxation in VASP, 2 runs (20 atoms): 420 to 630 s each on 16 vCPUs (AMD EPYC).", "PBEsol permittivity and Born charges by perturbation theory in VASP, 2 runs (20 atoms): 324 to 872 s each on 16 vCPUs (AMD EPYC).", "r²SCAN+rVV10 forces on displaced atoms in VASP, 5 runs (20 atoms): 353 to 1,066 s each on 16 vCPUs (AMD EPYC, Intel Xeon).", "LDA relaxation in VASP, 2 runs (20 atoms): 111 to 141 s each on 16 vCPUs (AMD EPYC).", "LDA forces on displaced atoms in VASP, 3 runs (20 atoms): 150 to 623 s each on 16 vCPUs (AMD EPYC, Intel Xeon).", "PBEsol levels on a fine mesh in VASP, 2 runs (20 atoms): 95 to 107 s each on 16 vCPUs (AMD EPYC, Intel Xeon)."]}